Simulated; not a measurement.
{"formula": "Nb2O5", "space_group": "P2_1/m", "property": "Seebeck coefficient against doping and temperature", "of": {"carriers": "holes"}, "method": {"name": "Boltzmann equation at a constant relaxation time, on r²SCAN's bands with spin–orbit coupling and without rVV10", "program": "The DFT code and BoltzTraP2 26.3.1", "known_error": "In our only tests with gaps over 1 eV in r²SCAN, on three oxides and TiCoSb, whose gaps reach 2.2 eV, it fell short of all 14 measured coefficients, typically by a third."}, "notes": ["BoltzTraP2 interpolated the bands from 273 k-points that symmetry leaves distinct, and misses further points near the edges by about 1 meV.", "Each mass is that of one parabolic band with as many holes and the same conductivity or Seebeck coefficient.", "The values without an axis are for grains of all orientations side by side. In so low a symmetry the axes are the conductivity's principal ones, which are found anew at each doping and temperature.", "While one sign of carrier conducts, the coefficient depends on how the relaxation time changes with energy, and not on its length. The second set of values has scattering in proportion to the density of states, which in doped crystals missed measurements by more, nearly always falling short, and sometimes had the wrong sign.", "Doping only moves the Fermi level in the static crystal's bands, which is crude at 10²¹ per cm³. Phonon drag and polarons are left out, and whether the crystal can be so doped or so heated isn't calculated.", "The remaining notes are on the crystal's structure and ground state.", "In a wide-gap oxide of Ti, V, Nb, Ta, Mo or W, the gap in r²SCAN+rVV10 is typically 0 to 15% below the measured edge of absorption, by our tests."], "caution": "Some of these results are doubtful; see the notes after them.", "values": {"net_doping_per_cm3": [1e+18, 1e+19, 1e+20, 1e+21], "seebeck_coefficient_microvolt_per_K": {"300 K": [678, 480, 287, 135], "600 K": [792, 594, 397, 210], "900 K": [850, 651, 454, 260]}, "seebeck_coefficient_with_scattering_by_density_of_states_microvolt_per_K": {"300 K": [603, 405, 212, 44], "600 K": [703, 505, 308, 122], "900 K": [770, 572, 374, 183]}, "seebeck_coefficient_by_axis_microvolt_per_K": {"best conducting": {"300 K": [680, 483, 290, 139], "600 K": [793, 595, 398, 210], "900 K": [845, 647, 449, 254]}, "second": {"300 K": [670, 472, 281, 140], "600 K": [801, 603, 406, 223], "900 K": [861, 663, 465, 272]}, "third": {"300 K": [684, 486, 291, 121], "600 K": [777, 578, 381, 191], "900 K": [837, 639, 441, 248]}}, "conductivity_over_relaxation_time_1e18_per_ohm_m_s": {"300 K": [0.0079, 0.079, 0.78, 7.0], "600 K": [0.0056, 0.056, 0.55, 5.0], "900 K": [0.004, 0.04, 0.4, 3.7]}, "conductivity_over_relaxation_time_by_axis_1e18_per_ohm_m_s": {"best conducting": {"300 K": [0.0098, 0.098, 0.97, 9.0], "600 K": [0.007, 0.07, 0.7, 6.4], "900 K": [0.0051, 0.051, 0.5, 4.7]}, "second": {"300 K": [0.0084, 0.084, 0.82, 7.1], "600 K": [0.006, 0.06, 0.59, 5.4], "900 K": [0.0045, 0.045, 0.45, 4.3]}, "third": {"300 K": [0.0055, 0.055, 0.55, 5.0], "600 K": [0.0037, 0.037, 0.36, 3.2], "900 K": [0.0025, 0.025, 0.25, 2.3]}}, "fermi_level_below_the_valence_band_top_eV": {"300 K": [-0.14, -0.08, -0.01, 0.07], "600 K": [-0.35, -0.23, -0.11, 0.02], "900 K": [-0.59, -0.41, -0.23, -0.05]}, "conductivity_mass_in_electron_masses": {"300 K": [3.6, 3.6, 3.6, 4.0], "600 K": [5.1, 5.1, 5.1, 5.6], "900 K": [7.0, 7.0, 7.1, 7.5]}, "seebeck_mass_in_electron_masses": {"300 K": [4.2, 4.2, 4.3, 5.3], "600 K": [5.1, 5.1, 5.1, 5.3], "900 K": [5.3, 5.3, 5.3, 5.3]}, "highest_power_factor_over_relaxation_time_1e10_W_per_m_K2_s": {"300 K": 13, "600 K": 22, "900 K": 25}, "doping_at_that_power_factor_per_cm3": {"300 K": 1e+21, "600 K": 1e+21, "900 K": 1e+21}, "seebeck_coefficient_at_that_power_factor_microvolt_per_K": {"300 K": 135, "600 K": 210, "900 K": 260}, "gap_of_these_bands_eV": 3.06}, "structure": {"cell": {"a": 6.658, "b": 3.792, "c": 6.843, "beta": 90.36}, "sites": [["Nb", "2e", 0.1984, 0.25, 0.106], ["Nb", "2e", 0.734, 0.25, 0.3088], ["O", "2e", 0.0327, 0.25, 0.3223], ["O", "2e", 0.251, 0.25, 0.7914], ["O", "2e", 0.459, 0.25, 0.1729], ["O", "2e", 0.6712, 0.25, 0.5511], ["O", "2e", 0.8585, 0.25, 0.9682]], "relaxed_in": "r²SCAN+rVV10", "starting_structure": "a calculated one from the Materials Project"}, "ground_state": {"method": "r²SCAN+rVV10", "program": "dft", "energy_above_hull_meV_per_atom": 68, "magnetic_order": "none"}, "notes_on_the_results": {"notes": ["The bands have a gap of 3.06 eV, against a gap of 3.06 eV without spin–orbit coupling.", "Within 0.3 eV of their top, the valence bands have maxima at the zone-boundary point k = (0.5, 0, −0.5) (one valley), at the zone-boundary point k = (0.5, 0.5, −0.5) (one valley, shared by 2 bands, 0.10 eV lower), at a point near k = (0.28, 0.41, 0.07) (4 valleys, 0.12 eV lower), at a point near k = (0.25, 0.5, 0.07) (2 valleys, 0.15 eV lower) and further off at other points. Here k is in the reciprocal axes of the conventional cell. Valleys with a barrier of under 15 meV between them count as one.", "The highest power factor is sought among the dopings of 10¹⁷ to 10²¹ per cm³ that give the coefficient the carriers' own sign, and leave the Fermi level within 0.5 eV of the gap. At 300, 600 and 900 K it is still rising at one of those limits.", "The remaining notes are on the crystal's structure and ground state.", "The crystal's relaxation moved far from the starting structure.", "The crystal lies 68 meV per atom above another structure of this formula, a measured one (COD 1528678) in space group C2/c."]}, "run_times": {"this_property": ["r²SCAN single point, 2 runs (14 atoms): 4 s (48 k-points) and 16 s (216 k-points) on 4 vCPUs (AMD EPYC).", "r²SCAN single point with band energies (14 atoms, 48 k-points, bands at 113 k-points): 7 s on 16 vCPUs (AMD EPYC).", "r²SCAN single point with band energies, 2 runs (14 atoms, 48 k-points): 4 s (bands at 11 k-points) and 15 s (bands at 70 k-points) on 4 vCPUs (AMD EPYC).", "r²SCAN+SOC single point with band energies, 3 runs (14 atoms, 48 k-points): from 16 s (bands at 70 k-points) to 27 s (bands at 172 k-points) on 16 vCPUs (AMD EPYC), summing to 60 s.", "BoltzTraP2, band interpolation and Boltzmann transport (14 atoms, 12 bands, 273 irreducible k-points): 8 s on 4 vCPUs (AMD EPYC).", "BoltzTraP2, band interpolation and search for valleys (14 atoms, 12 bands, 273 irreducible k-points): 4 s on 4 vCPUs (AMD EPYC).", "Together these used 21 vCPU-minutes."]}}